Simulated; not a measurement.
{"material": "amorphous SiO₂/largely crystalline HfO₂ with an oxide layer of 50% Eu and 50% Rb", "family": "dipole layers between amorphous silica and largely crystalline hafnia", "design": {"dopant": "Eu", "codopant": "Rb", "share": 50}, "added_cations_1e14_per_cm2": {"Eu": 3.63, "Rb": 3.63}, "method": "Learned potentials made this structure. NEP89 quenched the two films, and PET-MAD relaxed them, and then, with every mass set to 25 u, melted the middle of the stack at 5000 K, held it at 3200 K for 4.5 ps, cooled it to 1400 K in 9 ps and then to 100 K, and relaxed it. r²SCAN in VASP at 420 eV (PAW, Γ point, dipole correction) then relaxed it for up to 12 steps, towards 0.12 eV/Å. Atoms tagged 0 stayed where the potentials put them, and those tagged 2 moved as one body. A threshold shift is the vacuum step of a blank, which is the same stack with a layer of HfO₂, less this stack's. The learned potential is poor for open 4f shells, so it melted Y in place of Eu, and only the DFT relaxation tells the two apart. There Eu is trivalent, with its 4f electrons held in the core, so their levels are left out of the gap. Our DFT code has no PAW file of Eu, Gd or Yb with 4f in the core, so VASP calculated these cells. The undoped ones are our DFT code's.", "check_against_measurements": "This method missed its check: for six elements, differences between mean shifts were 0.32 V off, where 0.25 was allowed and predicting no change gives 0.44. That supports a large change's direction, and not its size. The other quantities are unchecked. No measured shift was compared for Eu. No measured shift was compared for Rb.", "limits": "There is no silicon channel, gate metal or fixed charge, and the layer was put at the interface by hand. The potentials have no explicit long-range electrostatics. PET-MAD's energies favour large dipoles more than r²SCAN's do, so it probably exaggerates differences between layers. The slab's free faces can set its gap. The melt's height is fixed by an assumed volume for each oxide, which the added thickness mostly repeats.", "note": "This is one small glass. Its step scatters from glass to glass by 0.6 to 1.2 V, depending on the layer, so only the mean of many is a prediction. A state's shares are of its weight inside VASP's PAW spheres, and another division would give other shares.", "zero_of_the_shifts": "The blank only adds HfO₂ to HfO₂, which should shift nothing, yet its vacuum step lies 0.26 ± 0.05 V from that of the stack with no layer, for an unknown cause. So the zero of these shifts is unsure by about that much, and those from the blank were mostly more negative than the measured ones.", "threshold_shift_of_all_cells_V": {"mean": -1.35, "standard_error": 0.097, "cells": 124, "mean_from_the_stack_with_no_layer": -1.085}, "r2SCAN": {"vacuum_step_hafnia_less_silica_eV": 0.108, "slab_gap_eV": 3.936, "highest_filled_state_shares": {"O": 0.89, "Si": 0.0, "Hf": 0.05, "Rb": 0.0, "Eu": 0.06}, "lowest_empty_state_shares": {"O": 0.6, "Si": 0.32, "Hf": 0.01, "Rb": 0.03, "Eu": 0.04}, "threshold_shift_V": -1.768, "largest_force_left_eV_per_angstrom": 0.06, "dopants": {"Eu": {"effective_coordination_number": 5.82, "oxygen_bond_angstrom": 2.325, "share_of_its_oxygens_on_Si": 0.35, "share_of_its_oxygens_on_Hf": 0.59}, "Rb": {"effective_coordination_number": 6.11, "oxygen_bond_angstrom": 3.06, "share_of_its_oxygens_on_Si": 0.74, "share_of_its_oxygens_on_Hf": 0.22}}, "Si_O_Si_bridges": 45, "oxygens_on_one_Si": 6, "O_O_bonds": 0}, "structure_from_the_learned_potentials": {"cell_angstrom": [10.5, 10.5, 30.0], "elements": "O O O O O O Si O O O O Si O Si O O O O O O Si Si O O O Si O O Si Si O O Si O O O Si Si O O O Si O Si O Si O O O O O Si Si Si O O Si Si O Si O Si O Si O O O Si O O O Si O Hf Hf O O Hf O Hf Hf O O Hf O O Hf O O O O O Hf Hf Hf O O O O O O Hf O Hf O O O Hf O Hf O Hf Hf Hf O O Hf O O O O O O Hf O O O O O O O O Hf O O O Hf Hf O O Hf Hf O O Rb Eu O O O Eu Rb O Rb Eu O Rb O Eu O O", "tags": "0111001010010010101010111001010000101100101101000110011100100100110111011222112211222222211111112221222212221112211111212111122211211221212221111111111111111111", "positions_angstrom": [[5.513, 0.102, 5.803], [9.671, 1.102, 10.334], [6.689, 6.082, 14.752], [6.196, 7.15, 10.574], [1.048, 9.253, 6.566], [4.401, 6.578, 8.691], [4.316, 3.323, 9.917], [0.268, 1.223, 5.762], [5.556, 0.436, 12.644], [9.171, 1.807, 7.748], [7.974, 6.078, 5.634], [4.375, 1.498, 12.342], [6.774, 4.021, 6.612], [9.333, 6.546, 8.375], [9.566, 3.182, 12.293], [2.059, 8.61, 8.88], [8.08, 1.029, 12.367], [5.366, 3.629, 8.694], [9.635, 6.441, 9.983], [2.837, 3.448, 9.253], [5.027, 7.717, 9.64], [8.251, 4.642, 6.412], [4.479, 2.848, 13.205], [7.993, 6.664, 12.398], [6.794, 4.007, 12.699], [6.03, 10.327, 8.817], [4.247, 4.987, 6.649], [6.539, 0.34, 10.239], [10.263, 1.562, 8.9], [2.284, 8.656, 10.447], [8.074, 7.434, 7.821], [4.642, 2.486, 6.395], [9.298, 1.867, 6.128], [9.106, 3.44, 5.69], [0.235, 0.764, 12.682], [2.879, 0.58, 6.302], [6.904, 0.106, 11.798], [5.266, 6.617, 14.199], [4.71, 0.629, 8.276], [7.489, 8.835, 5.707], [2.981, 0.828, 12.879], [4.408, 0.924, 6.686], [1.304, 7.598, 11.168], [1.671, 0.878, 11.92], [7.22, 0.104, 7.763], [5.238, 4.191, 12.618], [5.75, 8.758, 8.58], [9.016, 5.047, 7.801], [2.831, 7.26, 6.746], [1.671, 2.38, 11.282], [1.87, 10.14, 10.923], [1.318, 0.357, 6.682], [1.547, 7.996, 7.473], [1.474, 3.523, 10.123], [4.71, 4.396, 11.055], [1.311, 5.023, 10.639], [7.268, 7.373, 6.387], [4.265, 6.544, 7.069], [7.44, 9.113, 11.941], [5.257, 3.793, 7.081], [1.049, 0.831, 8.219], [6.81, 7.604, 12.022], [5.643, 7.14, 6.427], [7.098, 10.354, 6.151], [4.396, 1.899, 10.751], [3.889, 8.395, 10.605], [0.276, 7.023, 7.755], [9.515, 1.648, 11.936], [5.589, 7.766, 13.072], [0.236, 3.104, 9.207], [8.124, 0.929, 5.49], [0.35, 6.249, 11.15], [0.32, 2.396, 18.71], [0.431, 1.911, 24.08], [0.432, 7.166, 24.078], [5.684, 3.064, 24.501], [9.129, 7.922, 17.04], [5.564, 3.554, 18.845], [9.186, 8.316, 24.502], [9.183, 9.751, 22.974], [0.444, 0.892, 20.287], [7.81, 7.765, 19.606], [2.177, 8.313, 24.504], [7.431, 7.167, 24.083], [7.431, 0.662, 22.493], [3.931, 0.662, 22.491], [2.182, 4.5, 22.981], [5.682, 8.315, 24.51], [9.182, 5.873, 24.451], [3.826, 4.857, 19.015], [2.189, 2.031, 20.368], [0.093, 7.558, 19.27], [5.766, 8.669, 19.167], [2.149, 8.686, 19.061], [7.371, 0.936, 20.306], [0.301, 4.899, 18.855], [7.435, 3.388, 22.686], [3.932, 5.913, 22.496], [0.435, 5.904, 22.498], [1.969, 7.71, 17.271], [0.433, 3.379, 22.689], [3.931, 7.164, 24.082], [5.679, 0.624, 24.448], [2.181, 9.749, 22.973], [3.926, 9.977, 18.802], [0.432, 8.628, 22.68], [2.184, 5.871, 24.452], [5.683, 4.504, 22.977], [3.9, 2.38, 18.508], [3.893, 0.915, 20.235], [6.008, 7.79, 17.399], [5.681, 9.752, 22.978], [9.186, 4.502, 22.98], [7.355, 6.044, 20.427], [5.768, 4.693, 20.688], [9.193, 4.943, 20.892], [2.147, 3.572, 18.812], [5.731, 10.016, 20.843], [2.18, 3.061, 24.509], [5.604, 1.995, 20.416], [3.932, 3.387, 22.692], [7.9, 5.112, 18.722], [2.19, 7.294, 20.631], [3.916, 6.189, 20.464], [7.368, 10.151, 18.715], [9.181, 0.621, 24.446], [3.933, 8.635, 22.693], [0.431, 0.654, 22.495], [0.5, 10.071, 18.713], [9.209, 10.034, 20.745], [7.431, 5.914, 22.498], [9.165, 2.081, 20.674], [9.161, 8.989, 18.728], [9.182, 3.063, 24.506], [5.68, 5.873, 24.451], [5.658, 7.229, 20.66], [7.432, 1.918, 24.076], [0.556, 6.06, 20.483], [7.431, 8.635, 22.692], [2.18, 0.619, 24.445], [3.931, 1.914, 24.077], [9.18, 3.495, 19.258], [2.135, 10.022, 20.811], [2.1, 4.712, 20.794], [9.756, 8.531, 13.848], [3.874, 6.196, 17.118], [10.439, 5.954, 12.643], [3.944, 7.519, 18.926], [9.361, 5.434, 15.631], [8.586, 4.995, 13.596], [1.862, 4.238, 14.034], [2.121, 4.685, 17.014], [7.796, 4.074, 10.156], [0.314, 6.295, 17.107], [7.447, 2.522, 18.785], [4.571, 9.841, 15.84], [4.181, 7.166, 15.21], [7.432, 6.249, 16.8], [5.687, 4.745, 17.236], [4.514, 5.375, 13.421]]}, "structure_after_r2SCAN": {"cell_angstrom": [10.5, 10.5, 30.0], "elements": "O O O O O O Si O O O O Si O Si O O O O O O Si Si O O O Si O O Si Si O O Si O O O Si Si O O O Si O Si O Si O O O O O Si Si Si O O Si Si O Si O Si O Si O O O Si O O O Si O Hf Hf O O Hf O Hf Hf O O Hf O O Hf O O O O O Hf Hf Hf O O O O O O Hf O Hf O O O Hf O Hf O Hf Hf Hf O O Hf O O O O O O Hf O O O O O O O O Hf O O O Hf Hf O O Hf Hf O O Rb Eu O O O Eu Rb O Rb Eu O Rb O Eu O O", "tags": "0111001010010010101010111001010000101100101101000110011100100100110111011222112211222222211111112221222212221112211111212111122211211221212221111111111111111111", "positions_angstrom": [[5.513, 0.102, 5.803], [9.66, 1.083, 10.321], [6.599, 6.104, 14.866], [6.161, 7.142, 10.595], [1.048, 9.253, 6.566], [4.401, 6.578, 8.691], [4.315, 3.318, 9.925], [0.268, 1.223, 5.762], [5.533, 0.433, 12.642], [9.171, 1.807, 7.748], [7.974, 6.078, 5.634], [4.337, 1.471, 12.335], [6.774, 4.021, 6.612], [9.333, 6.546, 8.375], [9.529, 3.169, 12.246], [2.059, 8.61, 8.88], [8.067, 0.994, 12.364], [5.366, 3.629, 8.694], [9.636, 6.453, 9.984], [2.837, 3.448, 9.253], [5.015, 7.725, 9.646], [8.251, 4.642, 6.412], [4.386, 2.824, 13.197], [7.915, 6.603, 12.428], [6.734, 3.949, 12.77], [6.03, 10.327, 8.817], [4.247, 4.987, 6.649], [6.542, 0.308, 10.245], [10.263, 1.562, 8.9], [2.269, 8.659, 10.451], [8.074, 7.434, 7.821], [4.642, 2.486, 6.395], [9.298, 1.867, 6.128], [9.106, 3.44, 5.69], [0.208, 0.77, 12.683], [2.879, 0.58, 6.302], [6.88, 0.077, 11.813], [5.182, 6.599, 14.263], [4.71, 0.629, 8.276], [7.489, 8.835, 5.707], [2.954, 0.771, 12.851], [4.408, 0.924, 6.686], [1.324, 7.573, 11.162], [1.637, 0.864, 11.914], [7.22, 0.104, 7.763], [5.184, 4.16, 12.654], [5.75, 8.758, 8.58], [9.016, 5.047, 7.801], [2.831, 7.26, 6.746], [1.666, 2.363, 11.272], [1.811, 10.134, 10.901], [1.318, 0.357, 6.682], [1.547, 7.996, 7.473], [1.47, 3.52, 10.129], [4.702, 4.384, 11.075], [1.284, 5.013, 10.65], [7.268, 7.373, 6.387], [4.265, 6.544, 7.069], [7.377, 9.076, 11.997], [5.257, 3.793, 7.081], [1.049, 0.831, 8.219], [6.748, 7.57, 12.065], [5.643, 7.14, 6.427], [7.098, 10.354, 6.151], [4.391, 1.884, 10.743], [3.882, 8.43, 10.594], [0.276, 7.023, 7.755], [9.488, 1.628, 11.92], [5.518, 7.717, 13.107], [0.238, 3.101, 9.2], [8.124, 0.929, 5.49], [0.342, 6.252, 11.175], [0.249, 2.432, 18.896], [0.358, 1.968, 24.247], [0.359, 7.223, 24.245], [5.611, 3.121, 24.668], [9.064, 8.052, 17.2], [5.466, 3.572, 19.059], [9.112, 8.372, 24.67], [9.11, 9.808, 23.141], [0.367, 0.94, 20.471], [7.698, 7.784, 19.704], [2.104, 8.37, 24.671], [7.358, 7.224, 24.25], [7.358, 0.719, 22.66], [3.858, 0.718, 22.658], [2.109, 4.557, 23.148], [5.609, 8.372, 24.678], [9.109, 5.93, 24.618], [3.76, 4.882, 19.223], [2.108, 2.074, 20.549], [-0.017, 7.59, 19.462], [5.705, 8.705, 19.356], [2.088, 8.748, 19.277], [7.296, 0.986, 20.49], [0.256, 4.92, 19.06], [7.362, 3.445, 22.854], [3.859, 5.97, 22.663], [0.362, 5.961, 22.666], [1.931, 7.824, 17.46], [0.36, 3.436, 22.856], [3.858, 7.221, 24.25], [5.606, 0.681, 24.615], [2.108, 9.806, 23.14], [3.821, 10.03, 18.99], [0.359, 8.685, 22.847], [2.111, 5.928, 24.62], [5.61, 4.561, 23.144], [3.811, 2.418, 18.699], [3.812, 0.954, 20.425], [5.85, 7.87, 17.537], [5.608, 9.809, 23.146], [9.112, 4.559, 23.147], [7.293, 6.073, 20.595], [5.725, 4.736, 20.858], [9.124, 4.98, 21.071], [2.075, 3.616, 19.03], [5.648, 10.054, 21.002], [2.107, 3.118, 24.676], [5.518, 2.031, 20.591], [3.859, 3.444, 22.859], [7.902, 5.165, 18.892], [2.107, 7.322, 20.788], [3.85, 6.239, 20.649], [7.302, 10.202, 18.909], [9.108, 0.678, 24.614], [3.86, 8.692, 22.861], [0.358, 0.711, 22.662], [0.425, 10.111, 18.911], [9.128, 10.069, 20.913], [7.358, 5.971, 22.666], [9.098, 2.114, 20.85], [9.086, 9.041, 18.932], [9.109, 3.12, 24.673], [5.607, 5.93, 24.618], [5.606, 7.253, 20.822], [7.359, 1.975, 24.243], [0.485, 6.096, 20.668], [7.358, 8.692, 22.859], [2.107, 0.676, 24.612], [3.858, 1.971, 24.244], [9.117, 3.534, 19.453], [2.064, 10.068, 20.989], [2.029, 4.761, 20.983], [9.541, 8.513, 14.178], [3.839, 6.249, 17.291], [10.41, 5.972, 12.667], [3.877, 7.583, 19.148], [9.326, 5.536, 15.727], [8.561, 4.959, 13.689], [1.88, 4.342, 14.268], [2.064, 4.708, 17.215], [7.744, 4.202, 10.25], [0.252, 6.361, 17.3], [7.372, 2.579, 19.003], [4.157, 9.818, 16.079], [4.06, 7.127, 15.25], [7.362, 6.329, 16.971], [5.644, 4.757, 17.452], [4.469, 5.344, 13.464]]}, "run_times": ["melt and quench of 2 cells with the learned potential PET-MAD, 64 runs (160 atoms): 1,997 to 6,272 s each on 4 vCPUs (AMD EPYC, Intel Xeon).", "r²SCAN relaxation in VASP, 124 runs (160 atoms): 859 to 5,820 s each on 16 vCPUs (AMD EPYC, Intel Xeon).", "HSE06 single point in VASP, 4 runs (160 atoms): 1,174 to 1,704 s each on 16 vCPUs (AMD EPYC).", "r²SCAN relaxation in VASP, with no result as it passed its time limit: 24,004 s on 16 vCPUs (AMD EPYC)."]}